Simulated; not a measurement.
{"material": "AlN with Ca on 8.33% of the cation sites and Ti on 8.33% of the cation sites, as a (0001) film at -3% biaxial strain", "series": ["AlN with 4 X on cation sites and 4 Ti on cation sites, in a cell of 48 formula units, as a film at -3% strain: the element X changes", "AlN with 4 Ca on cation sites and 4 Ti on cation sites, in a cell of 48 formula units, as a film: the strain changes", "AlN with 4 Ca on cation sites and 4 X on cation sites, in a cell of 48 formula units, as a film at -3% strain: the element X changes", "AlN with n Ca on cation sites and n Ti on cation sites, in a cell of 48 formula units, as a film at -3% strain: the number n changes"], "method": "Plane-wave PAW DFT in our DFT code, with static nuclei, in a neutral periodic cell of 48 formula units, Al40Ca4Ti4N48. Structures were searched with the learned potential PET-MAD, which also proposed the steps, and relaxed on r²SCAN+rVV10's forces at the k-point (¼, ¼, ¼). Values in r²SCAN, PBEsol and LDA are each relaxed again in that functional, on its own lattice, and HSE06's are single points on the r²SCAN+rVV10 structures. Energies, gaps and charges are taken on four k-points that include Γ, after a search for lower electronic states, which also tries spin in the main method, and in the others if the gap is narrow. A gap is between the last filled and the first empty level there, a defect's included. The smooth cutoff is centred at 570 eV, or 510 eV in HSE06. The film is a bulk cell with no surfaces, whose plane is held at this strain from the same composition's stress-free wurtzite phase (positive is tensile). Its height is free. The cations are in one fixed quasi-random arrangement. Coordinations are Hoppe's effective ones, with their weighted bond lengths. The dopants' and vacancies' sites aren't searched again in the reversed state, so it can differ in energy. Uniform reversal is a climbing elastic band on which the columns of atoms along c are held in step. The atoms are otherwise free. A barrier is its top over the starting state. That top wasn't tested for a second unstable direction, so a lower way may lie beside it. The polarisation is half the charge that a reversal moves along c, by Berry phases. Those phases, and the images' and the reversed state's energies, are at (¼, ¼, ¼). The steepest slope is the field along c at which the band's own path would run downhill throughout. Nothing is relaxed in a field, so it only estimates the intrinsic coercive field. Real films switch by nuclei and moving walls, at lower fields. The free path holds no atoms, and its barrier depends on the cell's size. It was searched with PET-MAD, on which its way between the saddles rests. The other methods have only the saddle that is highest in the main one.", "known_errors": ["The checks against measurements give mean differences, for r²SCAN+rVV10 unless another method is named. Our marks were set beforehand. A value's is in brackets, and changes between compositions or stresses have to be within 50% of their size, with 80% going the right way.", "The polarisation, against the remanent one of AlScN, AlBN, AlYN, AlGdN, GaScN and ZnMgO films: 7% off on 15 values (mark 10%); the changes are 37% off; 6 of 6 go the right way. This met our marks.", "The steepest slope of a uniform reversal's energy against its polarisation, in stress-free cells, against alloy films' coercive fields: 4.0 times as large on 9 values (mark 50%). This missed our marks. In clamped AlScN it's 6 times. Films switch by nuclei and moving walls.", "That slope's relative changes, against those of coercive fields: the changes are 39% off; 12 of 14 go the right way. This met our marks.", "Barriers have no measured values. Other dopants weren't checked, nor the effects of vacancies.", "VASP's r²SCAN+rVV10 differs by 1% on 6 barriers (of 228 meV per formula unit on average).", "In undoped crystals, on 24 barriers (of 409 meV per formula unit on average), the differences from the RPA are 3% for r²SCAN+rVV10, 4% for r²SCAN, 8% for PBEsol, 4% for LDA and 2% for HSE06.", "The free path is searched twice, the second time harder, and the lower sound one is kept. ", "Our DFT code warns that the Berry phases' mesh is coarse, but 2×2×4 k-points changed 7 polarisations by 0.2% at most.", "Another quasi-random arrangement of the dopants changed 12 uniform barriers by 4% on average, and 19 meV per formula unit at most."], "starting_state": {"r²SCAN+rVV10": {"a_A": 3.085, "c_A": 5.132, "c_over_a": 1.664, "mean_u": 0.3756, "least_and_most_buckling_of_a_column_A": [0.38, 0.74], "volume_per_cation_site_A3": 21.14, "by_element": {"Al": {"coordination": 3.9, "bond_A": 1.871, "bader_charge_e": 2.5}, "Ca": {"coordination": 4.0, "bond_A": 2.211, "bader_charge_e": 1.41}, "Ti": {"coordination": 4.0, "bond_A": 1.915, "bader_charge_e": 2.04}, "N": {"coordination": 3.7, "bond_A": 1.88, "bader_charge_e": -2.37}}, "mean_stress_in_the_plane_GPa": -12.9}, "gap_eV": {"r²SCAN+rVV10": 1.96, "HSE06": 2.91}}, "uniform_reversal": {"by the layered hexagonal structure": {"motion": "Each buckled layer flattens, and buckles the other way.", "barrier_meV_per_formula_unit": {"r²SCAN+rVV10": 613.7, "r²SCAN": 612.2, "PBEsol": 566.7, "LDA": 580.0, "HSE06": 607.0}, "polarisation_uC_per_cm2": {"r²SCAN+rVV10": 141.8, "r²SCAN": 141.4, "PBEsol": 141.1, "LDA": 143.4}, "steepest_slope_as_a_field_there_and_back_MV_per_cm": {"r²SCAN+rVV10": [47.0, 44.6], "r²SCAN": [48.2, 45.4], "PBEsol": [43.4, 41.5], "LDA": [44.9, 43.1]}, "reversed_state's_energy_meV_per_formula_unit": {"r²SCAN+rVV10": 14.0, "r²SCAN": 13.9, "PBEsol": 12.1, "LDA": 12.6}, "r²SCAN+rVV10": {"anions'_mean_travel_against_the_cations_A": 1.282, "effective_charge_of_an_anion_over_that_travel_e": -2.92, "images": {"charge_switched_uC_per_cm2": [0.0, 2.1, 9.9, 27.4, 55.6, 97.2, 140.4, 185.2, 227.7, 256.6, 273.6, 281.3, 283.7], "energy_meV_per_formula_unit": [0.0, 10.2, 54.4, 154.2, 326.8, 535.4, 613.5, 533.6, 331.5, 166.3, 70.0, 25.1, 14.0], "largest_force_left_eV_per_A": 0.07}}, "top": {"r²SCAN+rVV10": {"a_A": 3.085, "c_A": 4.735, "c_over_a": 1.535, "mean_u": 0.5001, "least_and_most_buckling_of_a_column_A": [-0.03, 0.01], "volume_per_cation_site_A3": 19.51, "by_element": {"Al": {"coordination": 3.2, "bond_A": 1.773, "bader_charge_e": 2.51}, "Ca": {"coordination": 4.0, "bond_A": 2.11, "bader_charge_e": 1.34}, "Ti": {"coordination": 3.7, "bond_A": 1.866, "bader_charge_e": 2.05}, "N": {"coordination": 3.1, "bond_A": 1.789, "bader_charge_e": -2.38}}, "mean_stress_in_the_plane_GPa": -48.4}, "gap_eV": {"r²SCAN+rVV10": 1.61, "HSE06": 2.49}}}}, "lowest_free_path_found": {"search": "PET-MAD relaxed 10 paths, towards 1 reversed state. The one that was kept, by its r²SCAN+rVV10 top, began as the route by the layered hexagonal structure, taken by single columns. It has 21 high summits in PET-MAD, of which r²SCAN+rVV10 refined 1.", "barrier_meV_per_formula_unit": {"r²SCAN+rVV10": 89.8, "r²SCAN": 85.0, "PBEsol": 86.6, "LDA": 90.7, "HSE06": 84.4}, "r²SCAN+rVV10": {"barrier_eV_per_cell": 4.31, "barrier_over_the_lowest_uniform_one": 0.15, "columns_at_the_top": {"under a fifth of the way": 7, "on their way": 1, "over four fifths of the way": 16}}, "top": {"r²SCAN+rVV10": {"a_A": 3.085, "c_A": 5.261, "c_over_a": 1.706, "mean_u": 0.5466, "least_and_most_buckling_of_a_column_A": [-0.8, 0.76], "volume_per_cation_site_A3": 21.67, "by_element": {"Al": {"coordination": 3.9, "bond_A": 1.866, "bader_charge_e": 2.5}, "Ca": {"coordination": 3.9, "bond_A": 2.206, "bader_charge_e": 1.41}, "Ti": {"coordination": 4.0, "bond_A": 1.911, "bader_charge_e": 2.04}, "N": {"coordination": 3.7, "bond_A": 1.875, "bader_charge_e": -2.37}}, "mean_stress_in_the_plane_GPa": -12.6}, "gap_eV": {"r²SCAN+rVV10": 2.09, "HSE06": 3.06}}}, "changes": {"from": "AlN with Ca on 8.33% of the cation sites and Ti on 8.33% of the cation sites, as a (0001) film at 0% biaxial strain", "the barrier to uniform reversal by the layered hexagonal structure, in meV per formula unit": {"r²SCAN+rVV10": 246.9, "r²SCAN": 239.0, "PBEsol": 244.7, "LDA": 256.3, "HSE06": 242.9, "methods_agree_on_the_sign": "yes"}, "the barrier on the lowest free path found, in meV per formula unit": {"r²SCAN+rVV10": 7.7, "r²SCAN": 6.3, "PBEsol": 8.1, "LDA": 9.0, "HSE06": 5.9, "methods_agree_on_the_sign": "yes"}, "the polarisation that reverses by the layered hexagonal structure, in μC/cm²": {"r²SCAN+rVV10": 15.0, "r²SCAN": 14.7, "PBEsol": 15.5, "LDA": 16.1, "methods_agree_on_the_sign": "yes"}}, "r²SCAN+rVV10_structure_at_the_top_by_the_layered_hexagonal_structure": {"cell_A": [[9.254, 0.0, 0.0], [0.0, 10.685, 0.0], [0.0, 0.0, 9.469]], "fractional_positions": {"Al": "0.0019 0.0014 0.9838; 0.1607 0.2475 0.9917; 0.9958 0.1633 0.2210; 0.1650 0.4156 0.2233; 0.9907 0.9982 0.4558; 0.1552 0.2538 0.4456; 0.9929 0.1654 0.7175; 0.1567 0.4007 0.7038; 0.0087 0.4993 0.9699; 0.1734 0.7567 0.9451; 0.0065 0.6723 0.1976; 0.1669 0.9173 0.2464; 0.9925 0.5080 0.4650; 0.1652 0.7454 0.4937; 0.9998 0.6647 0.7373; 0.1568 0.9232 0.6962; 0.3201 0.9941 0.9741; 0.4978 0.2510 0.9710; 0.3334 0.1689 0.1972; 0.5019 0.4132 0.2120; 0.5132 0.2551 0.4676; 0.3220 0.1616 0.7493; 0.3321 0.4898 0.9506; 0.4966 0.7410 0.9485; 0.4950 0.9224 0.2497; 0.5050 0.7475 0.4893; 0.4987 0.9258 0.6975; 0.8391 0.2572 0.9662; 0.6659 0.1649 0.1898; 0.6717 0.0011 0.4708; 0.8296 0.2489 0.4711; 0.6712 0.1602 0.7506; 0.8459 0.4177 0.7221; 0.6711 0.5045 0.9447; 0.8385 0.7469 0.9633; 0.8308 0.9194 0.1987; 0.6807 0.5080 0.4916; 0.8401 0.7562 0.4765; 0.6804 0.6789 0.7161; 0.8368 0.9200 0.7420", "Ca": "0.3297 0.0292 0.4754; 0.5176 0.4006 0.7150; 0.3361 0.6570 0.7191; 0.6454 0.9902 0.9680", "Ti": "0.3332 0.6632 0.2165; 0.3339 0.4804 0.4708; 0.8341 0.4180 0.2150; 0.6693 0.6717 0.2218", "N": "0.9986 0.9988 0.2238; 0.1611 0.2486 0.2103; 0.9960 0.1654 0.4593; 0.1443 0.4174 0.4444; 0.9945 0.0048 0.7155; 0.1571 0.2414 0.7263; 0.9954 0.1666 0.9787; 0.1700 0.4124 0.9823; 0.0043 0.5066 0.2068; 0.1699 0.7523 0.2190; 0.9990 0.6681 0.4669; 0.1498 0.9075 0.4651; 0.0084 0.4994 0.7278; 0.1503 0.7608 0.7200; 0.0082 0.6655 0.9673; 0.1575 0.9156 0.9780; 0.3290 0.0059 0.2256; 0.5008 0.2498 0.1915; 0.3339 0.2253 0.4672; 0.5256 0.4203 0.4570; 0.3253 0.9969 0.7243; 0.4968 0.2150 0.7475; 0.3274 0.1636 0.9792; 0.5036 0.4220 0.9705; 0.3351 0.4900 0.2422; 0.4986 0.7548 0.2308; 0.3354 0.6617 0.4639; 0.5111 0.9108 0.4663; 0.3186 0.4716 0.6781; 0.5223 0.7613 0.7078; 0.3302 0.6538 0.9775; 0.4602 0.8923 0.9806; 0.6640 0.0006 0.2230; 0.8310 0.2486 0.2212; 0.6676 0.1657 0.4656; 0.8357 0.4162 0.4588; 0.6716 0.9982 0.7142; 0.8293 0.2543 0.7172; 0.6737 0.1848 0.9735; 0.8376 0.4230 0.9783; 0.6638 0.5011 0.2137; 0.8413 0.7527 0.2109; 0.6756 0.6697 0.4572; 0.8307 0.9159 0.4641; 0.6982 0.5180 0.7228; 0.8429 0.7556 0.7291; 0.6676 0.6687 0.9802; 0.8483 0.9087 0.9762"}}, "run_times": ["one route's r²SCAN+rVV10 relaxations and elastic bands in our DFT code, with starts and steps from PET-MAD (96 atoms): 1,313 s on 8 vCPUs (AMD EPYC 9755).", "a search for paths with PET-MAD, and its r²SCAN+rVV10 saddles in our DFT code, 2 runs (96 atoms): 2,585 to 5,858 s each on 16 vCPUs (Intel Xeon 6975P-C).", "r²SCAN+rVV10 single points in our DFT code, with a search for lower electronic states and Bader charges (96 atoms): 444 s on 8 vCPUs (AMD EPYC 9755).", "the phases, bands and saddle relaxed again in r²SCAN, in our DFT code, with steps from PET-MAD (96 atoms): 684 s on 8 vCPUs (AMD EPYC 9755).", "r²SCAN single points in our DFT code, with a search for lower electronic states (96 atoms): 250 s on 8 vCPUs (AMD EPYC 9755).", "the phases, bands and saddle relaxed again in PBEsol, in our DFT code, with steps from PET-MAD (96 atoms): 459 s on 8 vCPUs (AMD EPYC 9755).", "PBEsol single points in our DFT code, with a search for lower electronic states (96 atoms): 48 s on 8 vCPUs (AMD EPYC 9755).", "the phases, bands and saddle relaxed again in LDA, in our DFT code, with steps from PET-MAD (96 atoms): 409 s on 8 vCPUs (AMD EPYC 9755).", "LDA single points in our DFT code, with a search for lower electronic states (96 atoms): 37 s on 8 vCPUs (AMD EPYC 9755).", "HSE06 single points in our DFT code, with a search for lower electronic states (96 atoms): 25 s on one H100.", "r²SCAN+rVV10 single points in our DFT code, with a search for lower electronic states and Berry phases (96 atoms): 417 s on 8 vCPUs (AMD EPYC 9755).", "r²SCAN single points in our DFT code, with a search for lower electronic states and Berry phases (96 atoms): 454 s on 8 vCPUs (AMD EPYC 9755).", "PBEsol single points in our DFT code, with a search for lower electronic states and Berry phases (96 atoms): 78 s on 8 vCPUs (AMD EPYC 9755).", "LDA single points in our DFT code, with a search for lower electronic states and Berry phases (96 atoms): 88 s on 8 vCPUs (AMD EPYC 9755)."]}